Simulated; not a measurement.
{"formula": "PdAu3Zn4", "space_group": "Pmma", "property": "relaxed structure and formation energy", "method": {"name": "r²SCAN", "program": "dft", "known_error": "On alloys and other crystals with few anions or none in our tests, it missed measured formation enthalpies by 0.05 eV per atom and volumes by 1.5% on average. Its competing phases and elements may have used any of our builds. Put on one zero, their energies agreed within 0.13 meV per atom in nine of ten, but about one magnetic run in fifty ended in another state."}, "notes": ["A learned potential took the relaxation's first steps, and DFT finished it. No distortion of lower symmetry was looked for, except any that an order of spins or orbitals brings, so the crystal may be unstable against one.", "The values with spin–orbit coupling rest on a further run, with no atom moved. All the others leave it out.", "The hull is built from a list of measured and predicted phases of these elements, in the same method. Most of those were relaxed by a learned potential and then loosely by DFT, which in a few left the potential's cell as it was.", "In our tests the cohesive energies of 22 transition metals missed by 0.4 eV per atom on average, and a compound carries its elements' errors in proportion.", "The states at the Fermi level are averaged over about 0.1 eV.", "A label such as Au1 counts that element's sites, in the structure's order.", "The formation energy is relative to fcc Pd (ferromagnetic in r²SCAN, unlike the real metal; the moments lower that metal by about 10 meV per Pd atom), fcc Au and hcp Zn.", "Our list of phases has no other structure of this formula, so none was compared."], "values": {"formation_energy_eV_per_atom": -0.316, "energy_above_hull_meV_per_atom": 7, "cohesive_energy_eV_per_atom": 2.85, "band_gap_eV": 0.0, "states_at_fermi_level_per_eV_per_atom": 0.26, "unenhanced_sommerfeld_coefficient_mJ_per_K2_per_mol_of_atoms": 0.61, "density_g_per_cm3": 13.11, "volume_Å3_per_atom": 15.18, "magnetic_order": "none", "formation_energy_with_spin_orbit_eV_per_atom": -0.321, "band_gap_with_spin_orbit_eV": 0.0, "states_at_fermi_level_with_spin_orbit_per_eV_per_atom": 0.27, "dimensions_of_bonding": 3, "is_polar": false, "nearest_neighbours_Å": {"Au–Zn": 2.68, "Pd–Zn": 2.68}, "neighbours": {"Pd": "8 Zn at 2.68 Å and 4 Au (2 at 3.05 and 2 at 3.07 Å)", "Au1": "8 Zn at 2.73 Å, 2 Pd at 3.05 Å and 2 Au at 3.08 Å", "Au2": "8 Zn (6 at 2.68 and 2 at 2.69 Å), 2 Au at 3.05 Å and 2 Pd at 3.07 Å", "Au3": "8 Zn (2 at 2.72, 4 at 2.73 and 2 at 2.74 Å) and 4 Au (2 at 3.05 and 2 at 3.08 Å)", "Zn1": "6 Au (2 at 2.68 and 4 at 2.73 Å), 2 Pd at 2.68 Å and 4 Zn (1 at 2.96, 2 at 3.07 and 1 at 3.13 Å)", "Zn2": "2 Pd at 2.68 Å, 6 Au at 2.68 to 2.74 Å and 4 Zn (1 at 2.96, 2 at 3.07 and 1 at 3.13 Å)"}, "lowest_mixture_of_other_formulas": [{"formula": "AuZn", "space_group": "P2_13", "share_of_atoms": 0.75, "formation_energy_eV_per_atom": -0.232, "structure_is_by_analogy": true}, {"formula": "PdZn", "space_group": "P4/mmm", "share_of_atoms": 0.25, "formation_energy_eV_per_atom": -0.596, "structure_is_from": "the Materials Project"}], "energy_above_that_mixture_meV_per_atom": 7}, "structure": {"cell": {"a": 8.911, "b": 6.092, "c": 4.473}, "sites": [["Pd", "2a", 0, 0, 0], ["Au", "2b", 0, 0.5, 0], ["Au", "2e", 0.25, 0, 0.4709], ["Au", "2f", 0.25, 0.5, 0.4739], ["Zn", "4h", 0, 0.2429, 0.5], ["Zn", "4k", 0.25, 0.2428, 0.9721]], "relaxed_in": "r²SCAN", "before_relaxation": {"source": "a calculated one from the Alexandria database", "space_group": "Pmma", "cell": {"a": 9.029, "b": 6.132, "c": 4.559}, "sites": [["Pd", "2a", 0, 0, 0], ["Au", "2b", 0, 0.5, 0], ["Au", "2e", 0.25, 0, 0.4519], ["Au", "2f", 0.25, 0.5, 0.4564], ["Zn", "4h", 0, 0.2433, 0.5], ["Zn", "4k", 0.25, 0.2427, 0.9537]]}}, "notes_on_the_results": {"notes": ["The AuZn in the mixture lies 10 meV per atom below a measured form, which is in space group Pm-3m (COD 1510322).", "No lower state came from starting with parallel or opposed spins."]}, "run_times": {"relaxation_and_ground_state": ["The learned potential PET-MAD, first guess at the structure, which DFT may not use (16 atoms): 15 s on 4 vCPUs (AMD EPYC).", "r²SCAN single point, 3 runs (16 atoms): from 20 s (140 k-points, light settings) to 24 s (36 k-points, spin-polarised) on 4 vCPUs (Intel Xeon), summing to 66 s.", "r²SCAN single point, 8 runs (spin-polarised, light settings): from 12 s (16 atoms, 140 k-points) to 51 s (32 atoms, 72 k-points) on 16 vCPUs, summing to 3.0 min.", "r²SCAN relaxation, 3 runs (16 atoms): from 40 s (378 k-points, 5 steps) to 77 s (180 k-points, 14 steps) on 16 vCPUs (Intel Xeon), summing to 3.2 min.", "r²SCAN single point with band energies (16 atoms, 210 k-points, bands at 180 k-points): 47 s on 16 vCPUs (Intel Xeon).", "r²SCAN single point with density of states (16 atoms, 108 k-points, 864-point k-mesh for the density of states): 13 s on 16 vCPUs (AMD EPYC).", "r²SCAN+SOC single point with density of states (16 atoms, 108 k-points, 864-point k-mesh for the density of states): 2.5 min on 16 vCPUs (Intel Xeon).", "Together these used 2.7 vCPU-hours."]}}